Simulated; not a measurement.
{"formula": "Ti2Rh5Sn", "space_group": "Pbam", "property": "Bader charges", "method": {"name": "r²SCAN, with Bader's analysis of the density", "program": "our DFT code", "known_error": "In our tests on over 100 crystals, our DFT code's and VASP's mean charges of an element differed by 0.01 e in the median, and by about 0.3 e at most, in perchlorates, where our DFT code's match a calculation with all the electrons."}, "notes": ["Sites are numbered by element in the order of the structure's list, and are given only where an element's atoms differ by 0.05 e or more.", "A Bader charge is not an oxidation state: in a salt it's usually smaller, and in an alloy it also counts how the atoms share the space.", "Our own script averages the atoms' charges, and gives any maximum of the density on a bond between two like atoms of a non-metal or metalloid to those atoms.", "Electrons between the atoms, as in an electride, count as an atom's unless the density has a maximum there.", "The values leave out spin–orbit coupling."], "structure": {"cell": {"a": 5.464, "b": 10.813, "c": 3.997}, "sites": [["Ti", "4g", 0.183, 0.1427, 0], ["Rh", "2b", 0, 0, 0.5], ["Rh", "4g", 0.2179, 0.3796, 0], ["Rh", "4h", 0.0507, 0.7489, 0.5], ["Sn", "2d", 0, 0.5, 0.5]], "relaxed_in": "r²SCAN", "starting_structure": "a calculated one from the Alexandria database"}, "values": {"mean_charges_e": {"Ti": 1.54, "Rh": -0.71, "Sn": 0.48}, "charges_of_unlike_sites_e": {"Rh1": -0.73, "Rh2": -0.76, "Rh3": -0.66}, "mean_basin_volumes_Å3": {"Ti": 9.2, "Rh": 16.8, "Sn": 15.8}}, "ground_state": {"method": "r²SCAN", "program": "our DFT code", "energy_above_hull_meV_per_atom": 0, "magnetic_order": "none"}, "run_times": {"this_property": ["Our DFT code, r²SCAN single point with Bader charges (16 atoms, 378 k-points): 16 s on 16 vCPUs (AMD EPYC)."]}}